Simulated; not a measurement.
{"material": "amorphous Al₅₁Hf₂₆Y₂₃ oxide", "nominal_atomic_percent": {"Al": 19.39, "Hf": 9.89, "O": 61.98, "Y": 8.75}, "how_its_cells_were_made": "The learned potential PET-MAD-S 1.6 cooled 6 melts of about 100 atoms (starting temperature 4100 to 4400 K) at 91 to 97 K/ps, with its pressure corrected to DFT's, to 45% of their starting temperature, and then to 300 K in a few ps. VASP, in r²SCAN+rVV10 without spin, then relaxed each glass's atoms and volume at 0 K. Springs kept the hot anions from pairing. So fast a quench leaves more disorder than a real glass has, and the composition may really crystallise or unmix.", "cell": "Number 6 of 6. One cell's values scatter about the glass's.", "atoms_in_the_cell": {"Al": 20, "Hf": 10, "O": 62, "Y": 8}, "structure": {"method": "A learned potential's quench, last relaxed in r²SCAN+rVV10 by our DFT code.", "cubic_cell_side_angstrom": 10.823, "positions_angstrom": {"Al": [[4.89, 8.14, 0.64], [0.85, 1.19, 6.72], [0.12, 9.14, 6.64], [0.11, 10.46, 3.99], [6.43, 2.31, 5.8], [3.95, 2.67, 0.52], [0.35, 9.2, 1.49], [2.84, 10.43, 7.53], [0.09, 4.16, 9.96], [1.82, 7.17, 10.42], [10.22, 1.74, 1.07], [5.12, 1.52, 8.74], [6.62, 5.5, 5.76], [4.11, 0.17, 1.09], [6.94, 1.67, 0.66], [4.45, 3.94, 8.08], [8.5, 9.23, 8.33], [2.07, 2.29, 9.66], [6.59, 5.57, 0.95], [8.41, 3.8, 10.63]], "Hf": [[1.53, 7.15, 4.08], [6.8, 6.5, 8.83], [3.39, 0.89, 4.33], [8.43, 1.31, 8.68], [1.56, 5.47, 7.78], [5.68, 7.42, 3.73], [9.68, 3.49, 6.88], [3.99, 7.23, 7.21], [3.19, 5.75, 1.89], [10.03, 6.26, 1.69]], "O": [[4.41, 0.06, 8.23], [8.06, 5.96, 1.83], [10.25, 1.47, 7.84], [9.35, 3.71, 9.01], [9.37, 8.49, 7.06], [0.06, 10.65, 5.78], [1.26, 9.52, 7.91], [5.27, 5.62, 2.18], [0.7, 5.89, 9.73], [0.55, 2.43, 10.68], [7.9, 2.39, 6.97], [9.23, 10.33, 9.51], [1.9, 1.04, 8.44], [9.96, 2.68, 2.54], [10.59, 5.37, 7.01], [2.88, 1.25, 0.23], [9.87, 4.57, 0.53], [7.67, 5.82, 7.11], [3.08, 4.04, 0.96], [10.49, 6.24, 3.61], [4.0, 2.85, 9.5], [9.73, 8.18, 1.25], [3.48, 7.12, 0.41], [1.32, 0.93, 3.68], [5.19, 1.67, 1.16], [3.11, 4.25, 7.05], [7.34, 6.34, 4.39], [9.28, 10.22, 3.57], [6.57, 1.58, 9.69], [3.61, 9.06, 6.58], [0.51, 2.75, 5.91], [1.4, 3.71, 8.8], [9.08, 4.3, 5.17], [3.91, 10.65, 2.77], [8.06, 7.99, 9.42], [5.99, 3.97, 5.2], [7.42, 1.96, 4.27], [5.77, 8.0, 7.85], [2.49, 0.63, 6.12], [4.7, 9.74, 0.09], [1.28, 6.55, 1.42], [2.44, 6.4, 5.96], [0.97, 9.01, 3.14], [0.42, 7.88, 5.51], [7.49, 10.56, 7.71], [7.37, 0.12, 1.39], [5.38, 2.62, 7.39], [7.21, 3.41, 1.23], [3.23, 2.78, 4.01], [7.16, 4.95, 10.14], [8.76, 1.95, 10.8], [2.61, 7.03, 8.67], [2.07, 5.1, 3.55], [6.29, 9.0, 4.73], [5.09, 6.4, 5.61], [10.76, 0.06, 1.09], [5.04, 5.54, 8.32], [6.14, 7.09, 10.8], [1.25, 8.83, 10.8], [5.33, 0.88, 5.31], [6.04, 8.43, 2.05], [3.58, 7.22, 3.46]], "Y": [[3.73, 4.65, 5.02], [0.91, 3.06, 3.78], [5.7, 9.89, 6.64], [8.02, 3.76, 3.35], [7.25, 10.74, 3.58], [9.36, 6.61, 5.6], [7.78, 8.93, 0.61], [0.56, 10.61, 9.73]]}}, "density": {"method": "The volume that VASP's r²SCAN+rVV10 gave after the learned potential's quench.", "known_error": "It was 4% from the measured density (root mean square) in 45 oxide glasses and dense films.", "g_per_cm3": 5.28}, "thermal_conductivity": {"method": "Calculated by the harmonic theory of Allen and Feldman, in r²SCAN+rVV10 without spin, by our plane-wave PAW DFT code. That relaxed the cell's atoms again at its volume, to 0.003 eV/Å, and found its force constants by perturbation theory, at 500 eV and Γ. They were interpolated to 4×4×4 wavevectors, with the long-ranged forces of the Born charges. A mode's diffusivity sums its couplings to the others by the heat flux, and we gave that sum's delta function a Gaussian's standard deviation of 1.3 meV, which is four spacings of the lower half of the modes. The modes have Bose–Einstein statistics, and the structure is frozen at every temperature. Anharmonicity, the long free paths of sound waves, any electrons' heat and a film's interfaces are left out.", "known_error": "It usually reads low, and it failed its check on films. For about 55 bulk oxide glasses at room temperature, it gave a median 0.8 of the measured value, and 0.65 to 1.1 for eight in ten. About a quarter of those were measured as diffusivities, which we multiplied by our own heat capacities. For 19 oxide and nitride films the median was 0.8 too, but that range was 0.5 to 1.6, and it predicted the changes between one laboratory's films no better than assuming none. In–Zn and In–Ga–Zn oxides read 0.45 to 0.75, and no oxide of Hf or Zr could be checked. Other temperatures are nearly unchecked, and the cold values can be much lower still, as Si₃N₄'s was at 100 K.", "cautions": ["Some of these results are doubtful; see the notes after them."], "at_300_k_w_per_m_k": 0.876, "along_x_y_and_z_at_300_k_w_per_m_k": [0.914, 0.905, 0.81], "by_temperature_w_per_m_k": {"100 K": 0.41, "150 K": 0.58, "200 K": 0.709, "250 K": 0.805, "300 K": 0.876, "400 K": 0.967, "500 K": 1.02, "600 K": 1.05}, "notes_on_the_results": {"cautions": ["In this cell, some interpolated modes away from Γ are imaginary, and are left out."]}}, "dielectric_response": {"method": "Perturbation theory in r²SCAN+rVV10 by our DFT code, on a shifted 2×2×2 mesh, with the ions' part from the harmonic modes at Γ. One soft mode can dominate that part in a cell.", "known_error": "These weren't themselves checked against measurements. In 356 oxide cells both constants were a median 2% above those of a method in VASP, whose static constant erred by about 25% against measured oxides. That one was 1.6 to 1.8 times too high for five of nine films with much La or Zr, and only 0.4 to 0.6 of the four highest measured constants, those of Nb₂O₅, SrTa₂O₆, LaLuO₃ and a bismuth borate.", "electronic_dielectric_constant": 3.37, "static_dielectric_constant": 14.4, "mean_born_charges_e": {"Al": 2.83, "Hf": 4.56, "O": -2.12, "Y": 3.69}}, "run_times": ["r²SCAN+rVV10 relaxation, perturbation theory with a field and Allen–Feldman sums in our DFT code (100 atoms): 657 s on 16 vCPUs (AMD EPYC)."]}